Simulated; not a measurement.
{"formula": "LaMgAgAu", "space_group": "F-43m", "property": "orbital make-up of the electronic states", "method": {"name": "r²SCAN, with Löwdin's projections of the states", "program": "our DFT code", "known_error": "In our tests on 61 crystals, our DFT code and VASP agreed within 0.05 eV on a centre and 1 point on a share nine times in ten, but another choice of orbitals often changes a share by 10 to 60% of itself, and typically moves a centre by 0.1 eV, or by 0.3 for an early metal's d and 0.7 for a metal's p."}, "notes": ["Our DFT code projects the states on free atoms' orbitals, made orthogonal by Löwdin's method, and our own script averages over energy, so counts and shares are approximate.", "A shell's centre is the mean energy of the middle 80% of its filled states, over all its element's atoms, and its marks are the means around their 10% and 90% points. Its count includes its share of the bonds, so a formally empty shell has one too.", "Energies are from the Fermi level, and states are counted down to −12 eV, or −17 for La 5d. A shell may have gaps between its marks, so its centre is a mean and needn't be a level. Weight in a distant band can pull a mark far out, and the centre too.", "Densities of states are of both spins, and are converged to about 5%, except beside narrow peaks and in dips. Those at the Fermi level are averaged over about 0.1 eV, so beside a steep edge they take in its tail.", "The rest of the states lies in shells that aren't named, such as most elements' outer s, or in no orbital, as between the atoms. Most metals' empty p shells aren't projected on, so their neighbours' counts and shares take in part of that weight.", "The d shell of La is wide enough to take in part of the neighbours' states, so its weight in the filled states and at the Fermi level can be too high.", "The f shell of La is empty in the free atom, so its count is mixed in from other states, and its weight in the filled states and at the Fermi level depends much on the projection.", "These states are calculated without spin–orbit coupling, which would split Au 5d."], "values": {"filled_shells": {"La 5d": {"electrons_per_atom": 2.8, "centre_eV": -2.2, "lower_mark_eV": -5.4, "upper_mark_eV": -0.2}, "La 4f": {"electrons_per_atom": 0.2, "centre_eV": -2.48, "lower_mark_eV": -5.2, "upper_mark_eV": -0.1}, "Ag 4d": {"electrons_per_atom": 9.8, "centre_eV": -5.09, "lower_mark_eV": -5.6, "upper_mark_eV": -4.3}, "Au 5d": {"electrons_per_atom": 9.6, "centre_eV": -4.66, "lower_mark_eV": -5.3, "upper_mark_eV": -4.1}}, "states_at_the_fermi_level_per_eV_per_atom": 0.89, "mean_states_per_eV_per_atom_in_ranges_from_the_fermi_level": {"−1.5 to 0 eV": 0.43, "−0.3 to 0 eV": 0.67, "0 to 0.3 eV": 0.77, "0 to 1.5 eV": 0.49}, "shares_at_the_fermi_level_percent": {"La 5d": 56, "La 4f": 4, "Au 5d": 3, "Ag 4d": 2, "the rest": 35}, "states_at_the_fermi_level_per_eV_per_atom_of_its_element": {"La 5d": 1.99, "La 4f": 0.13, "Ag 4d": 0.08, "Au 5d": 0.1}}, "structure": {"cell": {"a": 7.19}, "sites": [["La", "4a", 0, 0, 0], ["Mg", "4b", 0.5, 0.5, 0.5], ["Ag", "4c", 0.25, 0.25, 0.25], ["Au", "4d", 0.75, 0.75, 0.75]], "relaxed_in": "r²SCAN", "starting_structure": "a calculated one from the Alexandria database"}, "ground_state": {"method": "r²SCAN", "program": "our DFT code", "energy_above_hull_meV_per_atom": 59, "magnetic_order": "none"}, "notes_on_the_results": {"notes": ["Within 1.5 eV of the Fermi level the density of states, per eV and atom and averaged over about 0.1 eV, is highest (0.94) at +0.05 eV. It stays above half of that from −0.53 to +0.33 eV. Within 1.5 eV of the Fermi level it is lowest (0.25) at +0.70 eV."]}, "run_times": {"this_property": ["Our DFT code, r²SCAN single point with density of states (4 atoms, 9×9×9 k-mesh, 16×16×16 k-mesh for the density of states): 24 s on 4 vCPUs (AMD EPYC)."]}}